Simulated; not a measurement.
{"formula": "YZrGa6", "space_group": "P4/mmm", "property": "Bader charges", "method": {"name": "r²SCAN, with Bader's analysis of the density", "program": "our DFT code", "known_error": "In our tests on over 100 crystals, our DFT code's and VASP's mean charges of an element differed by 0.01 e in the median, and by about 0.3 e at most, in perchlorates, where our DFT code's match a calculation with all the electrons."}, "notes": ["Sites are numbered by element in the order of the structure's list, and are given only where an element's atoms differ by 0.05 e or more.", "A Bader charge is not an oxidation state: in a salt it's usually smaller, and in an alloy it also counts how the atoms share the space.", "Our own script averages the atoms' charges, and gives any maximum of the density on a bond between two like atoms of a non-metal or metalloid to those atoms.", "Electrons between the atoms, as in an electride, count as an atom's unless the density has a maximum there."], "structure": {"cell": {"a": 4.162, "c": 8.338}, "sites": [["Y", "1a", 0, 0, 0], ["Zr", "1b", 0, 0, 0.5], ["Ga", "1c", 0.5, 0.5, 0], ["Ga", "1d", 0.5, 0.5, 0.5], ["Ga", "4i", 0, 0.5, 0.2568]], "relaxed_in": "r²SCAN", "starting_structure": "a calculated one from the Alexandria database"}, "values": {"mean_charges_e": {"Y": 1.47, "Zr": 1.29, "Ga": -0.46}, "charges_of_unlike_sites_e": {"Ga1": -0.5, "Ga2": -0.42, "Ga3": -0.46}, "mean_basin_volumes_Å3": {"Y": 14.8, "Zr": 15.3, "Ga": 19.1}}, "ground_state": {"method": "r²SCAN", "program": "our DFT code", "energy_above_hull_meV_per_atom": 41, "magnetic_order": "none"}, "run_times": {"this_property": ["Our DFT code, r²SCAN single point with Bader charges (8 atoms, 576 k-points): 20 s on 4 vCPUs (AMD EPYC)."]}}